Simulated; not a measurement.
{"formula": "ZrW2O8", "space_group": "Pmn2_1", "property": "Pockels effect", "method": {"name": "r²SCAN perturbation theory for χ⁽²⁾, the Raman tensors, the Born charges and the vibrations at Γ, in a clamped cell at 0 K and at low optical frequency", "program": "The DFT code, with our own scripts for combining those by Veithen, Gonze and Ghosez's formula", "known_error": "In our tests on ten bulk crystals with gaps over 1.5 eV in r²SCAN, a main entry was typically 16% from the measured one and 0.6 to 1.3 times it, but three or four times off against films of AlN and GaN, and other entries were rougher."}, "notes": ["r is in Voigt's notation, with x, y and z along a, b and c. Symmetry gives the entries that aren't listed, and all change sign in the inverted crystal.", "Each largest value is over all polarisations of the light and directions of the field. The field's sense, which isn't given, is the one that makes r positive, and its parts' signs follow that.", "A field E changes the refractive index n by −n³rE/2.", "A direction in square brackets is a lattice vector's.", "The values leave out spin–orbit coupling.", "The remaining notes are on the crystal's structure and ground state.", "In a wide-gap oxide of Ti, V, Nb, Ta, Mo or W, the gap in r²SCAN is typically 0 to 15% below the measured edge of absorption, by our tests."], "values": {"largest_r_pm_per_V": 3.1, "largest_n3r_pm_per_V": 18.4, "largest_n3r_over_the_permittivity_along_the_field_pm_per_V": 1.82, "of_the_largest_r": {"light_polarised": "along [011]", "field": "at θ = 29° from z and φ = 90° from x", "electrons_part_pm_per_V": 0.57, "ions_part_pm_per_V": 2.52, "clamped_permittivity_along_the_field": 10.2, "vibrations_that_give_most": [{"frequency_cm-1": 76, "part_pm_per_V": 1.62, "kinetic_energy": "62% on W and 34% on O"}]}, "r_pm_per_V": {"r33": 2.88, "r23": 2.42, "r42": 1.55, "r13": 0.8, "r51": 0.66}, "electrons_parts_pm_per_V": {"r33": 0.93, "r23": 0.09, "r42": 0.09, "r13": 0.12, "r51": 0.13}, "ions_parts_pm_per_V": {"r33": 1.95, "r23": 2.33, "r42": 1.46, "r13": 0.68, "r51": 0.53}, "refractive_indices_for_light_polarised": {"along a": 1.838, "along b": 1.798, "along c": 1.821}}, "structure": {"cell": {"a": 5.931, "b": 7.301, "c": 9.2}, "sites": [["Zr", "2a", 0, 0.2382, 0], ["W", "2a", 0, 0.0837, 0.4043], ["W", "2a", 0, 0.5363, 0.67], ["O", "2a", 0, 0.1288, 0.2139], ["O", "2a", 0, 0.2867, 0.5027], ["O", "2a", 0, 0.3404, 0.7933], ["O", "2a", 0, 0.7151, 0.7906], ["O", "4b", 0.2433, 0.4191, 0.0697], ["O", "4b", 0.2427, 0.9506, 0.4508]], "relaxed_in": "r²SCAN", "starting_structure": "a guess, made by putting other elements into another crystal's structure, and relaxing or resizing it with learned potentials"}, "ground_state": {"method": "r²SCAN", "program": "dft", "energy_above_hull_meV_per_atom": 46, "magnetic_order": "none"}, "notes_on_the_results": {"notes": ["The electrons' response keeps r²SCAN's own gap, which is about 4.0 eV on its k-mesh, though a mesh can miss the band edges. The cell is clamped, as above its acoustic resonances, so the part that a piezoelectric strain adds is left out.", "The product n³r is largest for about the same light and field as r.", "The ratio of n³r to the clamped permittivity along the field is largest for about the same light and field as r."]}, "run_times": {"this_property": ["r²SCAN DFPT Raman tensors and χ⁽²⁾ with their ground state (22 atoms, 18 k-points, further k-points of its own for the field's response): 1.8 min on 16 vCPUs (AMD EPYC).", "r²SCAN DFPT Γ-point phonons, permittivity and Born charges with their ground state (22 atoms, 24 k-points, further k-points of its own for the field's response): 2.2 min on 16 vCPUs (Intel Xeon).", "Together these used 64 vCPU-minutes."]}}